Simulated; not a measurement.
{"formula": "PdAg2F", "space_group": "P-6m2", "property": "electric field gradients and quadrupole couplings", "method": {"name": "r²SCAN", "program": "dft", "known_error": "In our tests on 74 crystals, 83 quadrupole couplings of various elements lay typically 10% from the measured ones, and within 25% four times in five, though small ones can be far off."}, "notes": ["The gradients are for atoms at rest. Vzz is the tensor's principal value of largest size."], "caution": "Some of these results are doubtful; see the notes after them.", "structure": {"cell": {"a": 2.889, "c": 8.124}, "sites": [["Pd", "1a", 0, 0, 0], ["Ag", "2h", "1/3", "2/3", 0.2782], ["F", "1b", 0, 0, 0.5]], "relaxed_in": "r²SCAN", "starting_structure": "a calculated one from the Alexandria database"}, "values": {"sites": {"Pd": {"Vzz_1e21_V_per_m2": null}, "Ag": {"Vzz_1e21_V_per_m2": -5.48, "asymmetry": 0.0, "Vzz_axis": "along c"}, "F": {"Vzz_1e21_V_per_m2": 7.69, "asymmetry": 0.0}}}, "ground_state": {"method": "r²SCAN", "program": "dft", "energy_above_hull_meV_per_atom": 23, "magnetic_order": "none"}, "notes_on_the_results": {"notes": ["In 10²¹ V/m², Vzz comes out as −2.86 (asymmetry 0.00) at Pd. That isn't given as a value, since it's what is left of large parts that cancel, on which our codes have disagreed.", "By Löwdin's projections, Ag's d orbitals hold 9.88 electrons, and dxy + dx²−y² − (dxz + dyz)/2 − dz² is +0.02, with z along the axis of Vzz. These counts move charge from anions to cations, so they compare only between sites with like neighbours, and to about 0.03 electron. A positive imbalance makes Vzz more positive, but uneven p orbitals, which aren't counted, often outweigh it.", "At F, a coarser mesh of k-points may change the gradient by up to a quarter, or by 0.04 × 10²¹ V/m² where it is small."]}, "run_times": {"this_property": ["r²SCAN single point with electric field gradients (4 atoms, 21,294 k-points): 18 s on 16 vCPUs (AMD EPYC).", "r²SCAN single point with electric field gradients (4 atoms, 7,840 k-points): 30 s on 4 vCPUs (AMD EPYC).", "r²SCAN single point (4 atoms, 4,232 k-points): 18 s on 4 vCPUs (AMD EPYC).", "Together these used 8.0 vCPU-minutes."]}}